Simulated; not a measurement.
{"formula": "Sr3PdBi3", "space_group": "C2/m", "property": "plasma frequency and Fermi velocity", "method": {"name": "r²SCAN+rVV10", "program": "The DFT code and BoltzTraP2 26.3.1", "known_error": "In our tests on 28 metals, its plasma frequencies missed the measured ones by 13% in the median and were mostly too high, most of all in the magnets Fe and FeSn, at 1.7 and 2.6 times the measured."}, "notes": ["BoltzTraP2 interpolated the bands from 1009 irreducible k-points. The sums over the Fermi surface are at 300 K, without spin–orbit coupling. The plasma frequency is Drude's, unscreened. All electrons are taken to have one mean free path λ, which isn't calculated. Correlations that make electrons heavier are left out."], "structure": {"cell": {"a": 12.253, "b": 4.742, "c": 16.05, "beta": 105.85}, "sites": [["Sr", "4i", 0.0433, 0, 0.392], ["Sr", "4i", 0.0701, 0, 0.915], ["Sr", "4i", 0.2581, 0, 0.2367], ["Pd", "4i", 0.2611, 0, 0.607], ["Bi", "4i", 0.3425, 0, 0.9185], ["Bi", "4i", 0.3501, 0, 0.4551], ["Bi", "4i", 0.4486, 0, 0.7572]], "relaxed_in": "r²SCAN+rVV10", "starting_structure": "a calculated one from the Alexandria database"}, "values": {"plasma_frequency_eV": 2.14, "rms_fermi_velocity_1e5_m_per_s": 3.63, "resistivity_times_mean_free_path_1e-16_ohm_m2": 42.1, "lowest_plasma_frequency_eV": 1.5, "highest_plasma_frequency_eV": 2.52, "resistivity_times_mean_free_path_along_best_axis_1e-16_ohm_m2": 30.5, "resistivity_times_mean_free_path_along_worst_axis_1e-16_ohm_m2": 84.3}, "ground_state": {"method": "r²SCAN+rVV10", "program": "dft", "energy_above_hull_meV_per_atom": 60, "magnetic_order": "none"}, "notes_on_the_results": {"notes": ["The plasma frequency is 2.52 eV along b, 2.27 at 2° from [10−1] and 1.50 at 14° from [101], with a root mean square of 2.14. On their own k-mesh, these sums have 0.43 states per eV and atom at the Fermi level.", "The resistivity times λ is 30.5 × 10⁻¹⁶ Ω m² along b, 37.4 at 2° from [10−1] and 84.3 at 14° from [101], with a harmonic mean of 42.1."]}, "run_times": {"this_property": ["r²SCAN+rVV10 single point with band energies, 7 runs (14 atoms, 120 k-points): from 13 s (bands at 58 k-points) to 2.1 min (bands at 1,009 k-points) on 16 vCPUs, summing to 7.0 min.", "BoltzTraP2, band interpolation and Boltzmann transport, 4 runs (14 atoms, 7 bands): from 2 s (58 irreducible k-points) to 5 s (1,009 irreducible k-points) on 4 vCPUs (Intel Xeon), summing to 11 s.", "Together these used 1.9 vCPU-hours."]}}